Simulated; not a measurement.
{"formula": "CoSnO3", "space_group": "R3c", "property": "Mössbauer parameters", "of": {"nucleus": "119Sn"}, "method": {"name": "r²SCAN", "program": "dft", "known_error": "In our tests its isomer shifts missed 27 measured ones by 0.12 mm/s on average, and its splittings were typically a quarter off, and too large for tin(II)."}, "notes": ["The parameters are for atoms at rest. Velocities are for the γ ray of 23.87 keV. They are calculated without the U, on the structure and in the magnetic order that r²SCAN+U gave. The splitting has the sign of eQVzz, for the excited level's tabulated quadrupole moment Q of −132 mb (Stone, IAEA, INDC(NDS)-0833, 2021).", "The hyperfine field rests on the calculated magnetic order, leaves out its orbital and dipolar parts, and isn't given as a value. At Sb in Pd₂MnSb it was 15% too large (Phys. Rev. C 13, OSTI 7362589).", "The isomer shift is against CaSnO₃ or SnO₂, from the density at the nucleus by a straight line that is fitted to the measured shifts of 27 sites. How well it ranks similar crystals hasn't been tested.", "Spin–orbit coupling is left out, which can move the gradients at and beside Sn. In our tests it moved some heavy elements' by next to nothing, and Bi's in Bi₂Se₃ by over half.", "The gradients are those of the magnetic state, whose order, uneven filling of the orbitals or slight distortion can give a site a gradient or an asymmetry that the structure's symmetry forbids.", "The remaining notes are on the crystal's structure and ground state.", "In our tests on oxides, the gap in r²SCAN with a U missed measured ones by 0.5 eV on average, and was about as often too wide as too narrow.", "r²SCAN+U can choose the wrong magnetic order, or give one to a crystal that really has none."], "caution": "The crystal's structure or ground state is in some doubt; see the notes after the results.", "structure": {"cell": {"a": 5.285, "c": 13.996}, "sites": [["Co", "6a", 0, 0, 0], ["Sn", "6a", 0, 0, 0.2128], ["O", "18b", 0.0382, 0.3601, 0.2796]], "relaxed_in": "r²SCAN+U (U = 2.3 eV on Co)", "starting_structure": "a calculated one from the Alexandria database"}, "values": {"sites": {"Sn": {"isomer_shift_mm_per_s": 0.2, "quadrupole_splitting_mm_per_s": -0.17, "Vzz_1e21_V_per_m2": 2.09, "asymmetry": 0, "Vzz_axis": "along c", "contact_hyperfine_field_T": null}}}, "ground_state": {"method": "r²SCAN+U", "program": "dft", "energy_above_hull_meV_per_atom": 11, "magnetic_order": "antiferromagnetic"}, "notes_on_the_results": {"notes": ["At Sn the calculation gives a contact hyperfine field of size 4.3 T.", "By Löwdin's projections, Sn's valence shell holds 0.85 s and 1.50 p electrons, of which the p orbital along the axis of Vzz holds 0.50 electrons, and the two across it 0.50 each on average. These counts move charge from anions to cations, so they compare only between sites with like neighbours, and to about 0.03 electron. In our tests an imbalance of under 0.2 electron followed the gradient poorly. In a few test crystals an s electron was worth about +3.6 mm/s of shift, and a p electron −0.4.", "The remaining notes are on the crystal's structure and ground state.", "The electrons with a U may settle in several states, and this is the lowest that a search found in this cell."]}, "run_times": {"this_property": ["r²SCAN single point, 3 runs (10 atoms, spin-polarised): from 22 s (108 k-points) to 50 s (7×7×7 k-mesh) on 4 vCPUs (AMD EPYC), summing to 1.9 min.", "r²SCAN single point with electric field gradients (10 atoms, 7×7×7 k-mesh, spin-polarised): 40 s on 4 vCPUs (AMD EPYC).", "Together these used 10 vCPU-minutes."]}}